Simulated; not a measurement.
{"formula": "CoPt3", "space_group": "P4/mmm", "property": "magnetic ground state among collinear orders", "method": {"name": "r²SCAN", "program": "dft", "known_error": "On metals of V to Ni other than oxides and halides in our tests, it told rightly whether a magnet has a net moment or is an antiferromagnet in 82 of 96, made strong magnets' net moments 14% too large on average, and gave moments to 13 of 22 that have no magnetic order. Its competing phases and elements may have used one too. Put on one zero, their energies agreed within 0.13 meV per atom in nine of ten, but about one magnetic run in fifty ended in another state."}, "notes": ["The moments are spins alone, and a site's is that within a sphere whose radius is about 0.4 of its atom's shortest bond.", "A label such as Pt1 counts that element's sites, in the structure's order.", "The values with spin–orbit coupling rest on a further run, with no atom moved and the spins started along c. All the others leave it out.", "Moments that are too large can reverse the polarisation's sign, as they do in iron.", "r²SCAN puts the magnetic metals Cr, Fe and Co too low in energy beside many of their compounds, so one that has been made can seem unstable, most of all where that element is among its competing phases.", "In our tests r²SCAN made most magnetic metals' net moments too large, a few by over half. A weak moment can be several times too large, and even a large one may not be real."], "caution": "Some of these results are doubtful; see the notes after them.", "structure": {"cell": {"a": 2.722, "c": 7.73}, "sites": [["Co", "1a", 0, 0, 0], ["Pt", "1b", 0, 0, 0.5], ["Pt", "2h", 0.5, 0.5, 0.231]], "relaxed_in": "r²SCAN", "starting_structure": "a calculated one from the Alexandria database"}, "values": {"magnetic_order": "ferromagnetic", "kind_of_order_is_decided_in_this_method": true, "net_moment_μB_per_formula_unit": 3.06, "magnetisation_T": 0.62, "site_moments_μB": {"Co": 2.26, "Pt1": 0.19, "Pt2": 0.37}, "spin_polarisation_at_fermi_level_percent": -44, "with_spin_orbit": {"sizes_of_spin_moments_μB": {"Co": 2.23, "Pt": {"from": 0.14, "to": 0.33}}, "net_spin_moment_μB_per_formula_unit": 2.89}, "without_it_on_the_same_k_points": {"sizes_of_spin_moments_μB": {"Co": 2.26, "Pt": {"from": 0.17, "to": 0.36}}, "net_spin_moment_μB_per_formula_unit": 3.01}, "list_of_orders": [{"order": "parallel spins", "energy_meV_per_magnetic_atom": 0}, {"order": "spins opposed in none of the Co–Co pairs at 2.72 Å and half at 7.73 Å", "energy_meV_per_magnetic_atom": 11.2}, {"order": "spins opposed in none of the Co–Co pairs at 2.72 Å and all at 7.73 Å", "energy_meV_per_magnetic_atom": 19.1}, {"order": "spins opposed in 1/4 of the Co–Co pairs at 2.72 Å and none at 7.73 Å", "energy_meV_per_magnetic_atom": 116}, {"order": "spins opposed in all of the Co–Co pairs at 2.72 Å and none at 7.73 Å", "energy_meV_per_magnetic_atom": 188}]}, "measured": ["Measured on CoPt3 (L1_2 ordered, Pm-3m): ordered moment 1.64 μB (for Co, bulk, chemically ordered, polarized neutron scattering).", "Measured on CoPt3 (Cu3Au type, Pm-3m): ordered moment 1.64 μB (for Co, atomically ordered).", "Measured on CoPt3 (Pm-3m): saturation magnetisation 0.377 T.", "Measured on Co0.25Pt0.75 (Pm-3m): saturation moment per atom 0.61 μB.", "Measured on Co0.25Pt0.75 (Pm-3m): saturation moment per atom 0.7 μB."], "ground_state": {"method": "r²SCAN", "program": "dft", "energy_above_hull_meV_per_atom": 23}, "notes_on_the_results": {"notes": ["By their coarse meshes of k-points, the list's energies can be several meV off.", "The polarisation is averaged over about 0.1 eV, and is negative since it favours the minority spin.", "The crystal lies 23 meV per atom above another structure of this formula, a measured one (COD 1524398) in space group Pm-3m.", "This is the lowest state found from 12 collinear starts. The list's distances and energies, per Co, are from rougher runs with fewer k-points, on the structure relaxed from parallel spins. With the two compared states relaxed and with the full k-points, the best other state of short period lies 19.3 meV per Co higher. An order that turns over less often, as with two layers up and two down, lies closer to parallel spins, at +12.1 meV per Co with the full k-points, but isn't counted as the best other state. The list leaves out further states, from +146 up."]}}